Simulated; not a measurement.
{"formula": "MoSeS", "space_group": "R3m", "property": "surface energy and band edges", "of": {"face": "(0 0 0 1)", "terminations": ["Se, with Mo at 1.69 Å beneath it as cut", "S, with Mo at 1.52 Å beneath it as cut"]}, "method": {"name": "r²SCAN+rVV10 on a slab", "program": "dft"}, "notes": ["The cut breaks no bond between nearest neighbours.", "The slab's two sides differ, so its energy and stress are their means, and any pair of numbers is in the order of the terminations.", "The slab is bare and stoichiometric. A learned potential (PET-OMat) chose its cut."], "caution": "Some of these results are doubtful; see the notes after them.", "values": {"mean_surface_energy_J_per_m2": null, "ionisation_energy_eV": null, "electron_affinity_eV": null}, "structure": {"cell": {"a": 3.241, "c": 19.07}, "sites": [["Mo", "3a", 0, 0, 0], ["Se", "3a", 0, 0, 0.2447], ["S", "3a", 0, 0, 0.4131]], "relaxed_in": "r²SCAN+rVV10", "starting_structure": "a calculated one from the Open Quantum Materials Database", "slab": {"atoms": 9, "thickness_A": 19.1, "surface_cell": {"a": 3.24, "b": 3.24, "gamma": 120.0}}}, "ground_state": {"method": "r²SCAN+rVV10", "program": "dft", "energy_above_hull_meV_per_atom": 7, "magnetic_order": "none"}, "notes_on_the_results": {"notes": ["As cut, the slab seems to have an electric field inside, from a polar cut or from charge that passes between its sides, and it wasn't relaxed. Another termination of this face needn't have one. Such a field tilts a slab's levels, and makes its energy depend on its thickness. So its figures are unreliable, and none is given as a value.", "The remaining notes are on the crystal's structure and ground state.", "At its size, the gap in r²SCAN+rVV10 is typically 20 to 40% too narrow, by our tests, and can be under half the real one."], "on_the_method": {"known_error": "None applies, since it gives no value."}}, "run_times": {"this_property": ["The learned potential PET-OMat, first guess at the structure, which DFT may not use (3 atoms): 8 s on 4 vCPUs (Intel Xeon).", "The learned potential PET-OMat, screening and relaxations of candidate slabs (at most 128 atoms, 12 faces): 77 s on 16 vCPUs (Intel Xeon).", "r²SCAN+rVV10 single point, 2 runs: 4 s (3 atoms, 196 k-points) and 5 s (9 atoms, 49 k-points, cell with vacuum) on 4 vCPUs (AMD EPYC).", "r²SCAN+rVV10 single point with band energies, 2 runs (3 atoms, bands at 1 k-point): 3 s (196 k-points) and 6 s (432 k-points) on 4 vCPUs (AMD EPYC).", "HSE06 single point with band energies (3 atoms, 432 k-points, bands at 3 k-points): 16 s on 16 vCPUs (AMD EPYC).", "Together these used 27 vCPU-minutes."]}}